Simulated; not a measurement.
{"formula": "MgPdP", "space_group": "P2_1/m", "property": "plasma frequency and Fermi velocity", "method": {"name": "r²SCAN", "program": "The DFT code and BoltzTraP2 26.3.1", "known_error": "In our tests on 28 metals, its plasma frequencies missed the measured ones by 13% in the median and were mostly too high, most of all in the magnets Fe and FeSn, at 1.7 and 2.6 times the measured."}, "notes": ["BoltzTraP2 interpolated the bands from 1458 irreducible k-points. The sums over the Fermi surface are at 300 K, without spin–orbit coupling. The plasma frequency is Drude's, unscreened. All electrons are taken to have one mean free path λ, which isn't calculated. Correlations that make electrons heavier are left out."], "caution": "The crystal's structure or ground state is in some doubt; see the notes after the results.", "values": {"plasma_frequency_eV": 3.22, "rms_fermi_velocity_1e5_m_per_s": 3.87, "resistivity_times_mean_free_path_1e-16_ohm_m2": 19.4, "lowest_plasma_frequency_eV": 2.35, "highest_plasma_frequency_eV": 4.4, "resistivity_times_mean_free_path_along_best_axis_1e-16_ohm_m2": 10.9, "resistivity_times_mean_free_path_along_worst_axis_1e-16_ohm_m2": 33.9}, "structure": {"cell": {"a": 6.404, "b": 3.844, "c": 11.458, "beta": 90.58}, "sites": [["Mg", "2e", 0.019, 0.25, 0.2858], ["Mg", "2e", 0.5294, 0.25, 0.3799], ["Mg", "2e", 0.6525, 0.25, 0.0851], ["Pd", "2e", 0.0278, 0.25, 0.9095], ["Pd", "2e", 0.1614, 0.25, 0.5434], ["Pd", "2e", 0.6596, 0.25, 0.7798], ["P", "2e", 0.2473, 0.25, 0.0834], ["P", "2e", 0.2788, 0.25, 0.7494], ["P", "2e", 0.7734, 0.25, 0.5798]], "relaxed_in": "r²SCAN", "starting_structure": "a calculated one from the Alexandria database"}, "ground_state": {"method": "r²SCAN", "program": "dft", "energy_above_hull_meV_per_atom": 53, "magnetic_order": "none"}, "notes_on_the_results": {"notes": ["The plasma frequency is 4.40 eV along b, 2.48 at 14° from [101] and 2.35 at 17° from [10−1], with a root mean square of 3.22. On their own k-mesh, these sums have 0.42 states per eV and atom at the Fermi level.", "The resistivity times λ is 10.9 × 10⁻¹⁶ Ω m² along b, 29.7 at 27° from [101] and 33.9 at 5° from [10−1], with a harmonic mean of 19.4.", "The remaining notes are on the crystal's structure and ground state.", "Another structure of this formula, one from Alexandria in space group P-62m, lies 7 meV per atom below the crystal."]}, "run_times": {"this_property": ["r²SCAN single point with band energies, 8 runs (18 atoms, 160 k-points): from 9 s (bands at 77 k-points) to 73 s (bands at 729 k-points) on 16 vCPUs, summing to 4.8 min.", "BoltzTraP2, band interpolation and Boltzmann transport, 4 runs (18 atoms, 8 bands): from 3 s (77 irreducible k-points) to 9 s (1,458 irreducible k-points) on 4 vCPUs (AMD EPYC), summing to 19 s.", "Together these used 79 vCPU-minutes."]}}